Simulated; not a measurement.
{"formula": "Ac2ZnRhO6", "space_group": "P2_1/c", "property": "electric field gradients and quadrupole couplings", "method": {"name": "r²SCAN", "program": "dft", "known_error": "In our tests on 74 crystals, none a known magnet or with a U, 83 quadrupole couplings lay typically 10% from the measured ones, but small ones can be far off, and in four salts with nearly degenerate d orbitals Fe's Mössbauer splittings were mostly 1.6 to 3 times too large."}, "notes": ["The gradients are for atoms at rest. Vzz is the tensor's principal value of largest size. A coupling is the size of eQVzz/h, for the isotope's tabulated quadrupole moment Q (Stone, IAEA, INDC(NDS)-0833, 2021). A site's number counts its element's sites in the structure's order.", "We haven't compared a gradient at Ac with measurement, so the known error doesn't cover it.", "The gradients are those of the magnetic state, whose order, uneven filling of the orbitals or slight distortion can give a site a gradient or an asymmetry that the structure's symmetry forbids. Where it makes a site's atoms differ, the largest is given. An NQR line leaves out the hyperfine field of that order, which would split it.", "The values leave out spin–orbit coupling.", "The remaining notes are on the crystal's structure and ground state.", "The magnetic orders were compared without spin–orbit coupling, which is strong on Rh, and can change which is lowest.", "r²SCAN can choose the wrong magnetic order, or give one to a crystal that really has none."], "caution": "The crystal's structure or ground state is in some doubt; see the notes after the results.", "values": {"sites": {"Zn": {"Vzz_1e21_V_per_m2": 0.66, "asymmetry": 0.74, "Vzz_axis": "at 26° to its shortest bond (to O)", "isotope": "67Zn", "quadrupole_coupling_size_MHz": 1.94, "highest_NQR_line_MHz": 0.536}, "Rh": {"Vzz_1e21_V_per_m2": -17.9, "asymmetry": 0.02}, "Ac": {"Vzz_1e21_V_per_m2": -22.1, "asymmetry": 0.02}, "O1": {"Vzz_1e21_V_per_m2": 10.2, "asymmetry": 0.05, "isotope": "17O", "quadrupole_coupling_size_MHz": 6.28, "highest_NQR_line_MHz": 1.88}, "O2": {"Vzz_1e21_V_per_m2": 8.56, "asymmetry": 0.43, "isotope": "17O", "quadrupole_coupling_size_MHz": 5.3, "highest_NQR_line_MHz": 1.54}, "O3": {"Vzz_1e21_V_per_m2": 8.74, "asymmetry": 0.5, "isotope": "17O", "quadrupole_coupling_size_MHz": 5.41, "highest_NQR_line_MHz": 1.55}}}, "structure": {"cell": {"a": 5.682, "b": 5.62, "c": 9.913, "beta": 125.01}, "sites": [["Zn", "2a", 0, 0, 0], ["Rh", "2d", 0.5, 0, 0.5], ["Ac", "4e", 0.2521, 0.0242, 0.7494], ["O", "4e", 0.1904, 0.0048, 0.2515], ["O", "4e", 0.263, 0.7178, 0.0331], ["O", "4e", 0.3169, 0.2269, 0.034]], "relaxed_in": "r²SCAN", "starting_structure": "a guess, made by putting other elements into another crystal's structure, and relaxing or resizing it with learned potentials"}, "ground_state": {"method": "r²SCAN", "program": "dft", "energy_above_hull_meV_per_atom": 0, "magnetic_order": "antiferromagnetic", "kind_of_order_is_decided_in_this_method": false}, "notes_on_the_results": {"notes": ["The remaining notes are on the crystal's structure and ground state.", "The magnetic order is undecided, since the lowest states are too close to rank with confidence.", "The ground state's band edges weren't searched for again with spin–orbit coupling, so its gap with that may be too wide.", "Without a U, the gap in r²SCAN of a compound with moments on an open d shell can be several times too narrow."]}, "run_times": {"this_property": ["r²SCAN single point with electric field gradients (40 atoms, 192 k-points, spin-polarised): 6.4 min on 16 vCPUs (Intel Xeon)."]}}